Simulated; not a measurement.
{"formula": "HfO2", "space_group": "Pca2_1", "property": "a dopant's or impurity's charge states, levels and formation energy", "of": {"defect": "H on O's site", "site": ["O", "4a", 0.2322, 0.9611, 0.75]}, "series": ["Guests on O's site in HfO2 (Pca2_1)", "H on O's site in different crystals"], "results": {"r²SCAN": {"method": {"name": "r²SCAN supercell at one k-point, searched from several starting structures in PBEsol, corrected for its size, and set against HSE06's band edges, with the energies of the states that are stable or nearly so from a larger supercell of 192 atoms", "program": "VASP 6.6.1 for the supercells and the alignment of the band edges, and our DFT code for the host's permittivities, gap in HSE06 and competing phases, with our own scripts for the search, the relaxations and the size correction", "known_error": "As it's run here, 16 levels of single donors were 0.12 eV from measured ones on average, or 39% of their mean depth. It gave no value for 4 more, which may be the harder ones. The tests of the method as it's run here weren't blind: the calculation, and our rules for which values count, were refined after results on those cases had been seen, though nothing was fitted to them. With earlier builds and no larger supercell, a blind test missed our pass mark on 20 donors, whose depths were 0.15 eV from measured ones on average (75% of the mean depth). Formation energies were checked only for 8 interstitial 3d metals in Si, and were 0.43 eV (16%) from measured ones on average, and mostly too low.", "formation_energies": "They are VASP's, all lowered by 0.18 eV, which is our DFT code's difference from it on single points at a charge of +1, each with its own elements. That is because VASP's PAW files here are lighter."}, "values": {"host_band_gap_in_HSE06_eV": 6.08, "stable_charges": [1, -1], "further_charges_may_be_stable": true, "transition_levels": [{"charges": "+1/-1", "above_valence_band_eV": 4.9, "below_conduction_band_eV": 1.19}], "formation_energy_with_fermi_level_at_valence_band_top_eV": {"+1": -3.45, "0": 1.54, "-1": 6.34}, "formation_energy_with_fermi_level_in_mid_gap_eV": -0.4, "growth_for_these_energies": {"favours_the_defect": "most", "chemical_potentials_from_elements_at_0_K_eV": {"H": -0.71, "O": -5.56}, "in_equilibrium_with": ["H₂ gas at 1000 K and 1 bar", "solid Hf₂H₃ (structure by analogy)"]}, "capture_of_a_carrier": {"charge_before": -1, "captures": "hole", "zero_phonon_line_eV": 4.8, "mean_phonon_energy_meV": null, "huang_rhys_factor": null, "classical_barrier_to_nonradiative_capture_eV": null, "emission_peak_if_radiative_eV": 3.35, "emission_width_at_300_K_eV": 0.72}}, "bader_charges": {"method": "Bader's partition of r²SCAN's density in our DFT code, on VASP's structures and spins, in units of e. They are usually much smaller than formal charges.", "by_the_cell's_charge": {"+1": {"guest": -0.64, "atom_that_it_replaces": -1.38, "nearest_neighbours": [{"element": "Hf", "count": 4, "mean_charge": 2.7, "in_the_perfect_crystal": 2.74}, {"element": "O", "count": 4, "mean_charge": -1.38, "in_the_perfect_crystal": -1.37}]}, "−1": {"guest": -0.76, "atom_that_it_replaces": -1.38, "nearest_neighbours": [{"element": "Hf", "count": 3, "mean_charge": 2.48, "in_the_perfect_crystal": 2.74}, {"element": "O", "count": 4, "mean_charge": -1.37, "in_the_perfect_crystal": -1.37}]}, "−3": {"guest": -0.7, "atom_that_it_replaces": -1.38, "nearest_neighbours": [{"element": "Hf", "count": 3, "mean_charge": 2.38, "in_the_perfect_crystal": 2.74}, {"element": "O", "count": 4, "mean_charge": -1.38, "in_the_perfect_crystal": -1.37}]}, "−4": {"guest": -0.63, "atom_that_it_replaces": -1.38, "nearest_neighbours": [{"element": "Hf", "count": 3, "mean_charge": 2.22, "in_the_perfect_crystal": 2.74}, {"element": "O", "count": 4, "mean_charge": -1.38, "in_the_perfect_crystal": -1.37}]}, "−5": {"guest": -0.62, "atom_that_it_replaces": -1.38, "nearest_neighbours": [{"element": "Hf", "count": 3, "mean_charge": 2.08, "in_the_perfect_crystal": 2.74}, {"element": "O", "count": 4, "mean_charge": -1.38, "in_the_perfect_crystal": -1.37}]}}}, "second_code": {"method": "Our DFT code repeated the stable states in r²SCAN as single points on VASP's structures and spins, with its own PAW files and its own energies of the elements. It then searched each for a lower electronic state, with the spin free and the atoms held. The structures, the band edges, any change in a larger supercell and any hydrogen-like estimate are taken from the first calculation, so those aren't checked.", "levels_above_valence_band": {"(+1/−1)": {"VASP_eV": 4.9, "dft_eV": 4.89, "difference_as_percent_of_the_gap": -0.1}}, "formation_energy_from_the_elements_in_mid_gap": {"VASP_eV": 4.63, "dft_eV": 4.44, "difference_as_percent": -4.0}, "search_by_charge": {"+1": "It found no state more than 0.05 eV lower.", "−1": "It found no state more than 0.05 eV lower.", "−3": "It found no state more than 0.05 eV lower.", "−4": "It found no state more than 0.05 eV lower.", "−5": "It found no state more than 0.05 eV lower."}}, "g0w0": {"method": "Our DFT code ran G₀W₀ from r²SCAN, without spin–orbit coupling, on the host's own cell, with a k-mesh of 3×3×3, and on the defect's closed shells, with the supercell's 96 sites and one k-point. A closed shell's quasiparticle gives the level with the atoms held, and our own code corrects that for the cell's size, taking its charge as a point. VASP's energy of the relaxation that follows is added where an electron leaves, and subtracted where one arrives. A level that takes several electrons at once is the mean of its steps. These levels weren't converged in the cell's size or checked against measurements, and a d or f level can depend strongly on the functional from which G₀W₀ starts.", "host's_gap_eV": 6.45, "levels": {"(+1/−1)": {"r²SCAN's_level_as_percent_of_HSE06's_gap": 80, "G₀W₀'s_level_above_its_valence_band_eV": 5.17, "as_percent_of_its_gap": 80, "steps": [{"from_charge": 1, "to_charge": 0, "G₀W₀'s_level_with_the_atoms_held_eV": 6.05, "r²SCAN's_relaxation_energy_eV": 0.64}, {"from_charge": -1, "to_charge": 0, "G₀W₀'s_level_with_the_atoms_held_eV": 3.47}]}}}}, "HSE06": {"method": {"name": "HSE06 supercell at one k-point, with the atoms relaxed from where r²SCAN left them after a search in PBEsol, and corrected for its size, with r²SCAN's changes of energy in a larger supercell of 192 atoms", "program": "Our DFT code, after the semilocal runs in VASP 6.6.1, with our own scripts for the search, the relaxations and the size correction", "known_error": "As it's run here, 19 levels of single donors were 0.10 eV from measured ones on average, or 32% of their mean depth. It gave no value for 1 more, which may be the harder ones. The tests of the method as it's run here weren't blind: the calculation, and our rules for which values count, were refined after results on those cases had been seen, though nothing was fitted to them. With an earlier build of VASP, no larger supercell and the atoms held, a blind test missed our pass mark on 20 donors, whose depths were 0.13 eV from measured ones on average (59% of the mean depth)."}, "values": {"host_band_gap_eV": 6.09, "stable_charges": [1, -1], "further_charges_may_be_stable": true, "transition_levels": [{"charges": "+1/-1", "above_valence_band_eV": 4.96, "below_conduction_band_eV": 1.13}]}}, "DD-RSH-CAM": {"method": {"name": "DD-RSH-CAM supercell at one k-point, with the atoms relaxed from where r²SCAN left them after a search in PBEsol, and corrected for its size, with r²SCAN's changes of energy in a larger supercell of 192 atoms", "program": "Our DFT code, after the semilocal runs in VASP 6.6.1, with our own scripts for the search, the relaxations and the size correction", "known_error": "As it's run here, 20 levels of single donors were 0.15 eV from measured ones on average, or 50% of their mean depth, and mostly too deep. The tests of the method as it's run here weren't blind: the calculation, and our rules for which values count, were refined after results on those cases had been seen, though nothing was fitted to them. With an earlier build of VASP, no larger supercell and the atoms held, a blind test missed our pass mark on 17 donors, whose depths were 0.19 eV from measured ones on average (79% of the mean depth)."}, "values": {"host_band_gap_eV": 7.12, "stable_charges": [1, -1], "further_charges_may_be_stable": true, "transition_levels": [{"charges": "+1/-1", "above_valence_band_eV": 5.66, "below_conduction_band_eV": 1.47}]}}}, "formation_energy_from_the_elements_in_mid_gap": {"about": "The guest comes from its element at 0 K, and any atom that it replaces returns to its own, so no compound limits their chemical potentials. The Fermi level is in the middle of HSE06's gap, and each method has its own lowest charge there. The elements have r²SCAN's structures and magnetic orders in each method, but for weak moments and moves worth under 0.05 eV, and any change that r²SCAN found in a larger supercell is added in each. Unless it's noted otherwise, the r²SCAN and rev-vdW-DF2 values are VASP's, shifted by our DFT code's difference from it on single points in r²SCAN. The HSE06 value comes from the same code and supercells as its levels, with no dispersion forces. The rev-vdW-DF2 value comes from single points in VASP on r²SCAN's structures and spins, at each charge within 0.5 eV of the lowest in r²SCAN. HSE06's and rev-vdW-DF2's formation energies haven't been checked against measurements.", "r²SCAN": {"program": "VASP, shifted towards our DFT code", "charge": 1, "energy_eV": 4.44}, "HSE06": {"program": "our DFT code", "charge": 1, "energy_eV": 4.16, "by_charge_with_fermi_level_at_valence_band_top_eV": {"+1": 1.12, "−1": 11.04}}, "rev-vdW-DF2": {"program": "VASP, shifted towards our DFT code", "charge": 1, "energy_eV": 4.43}, "agreement": {"on_the_sign": "they agree", "spread_eV": 0.28, "spread_as_percent_of_the_mean_size": 6}}, "explaining_quantities": {"about": "These are for the first supercell, and the charges that came out stable, except those whose energy is only an estimate. Each functional relaxes from the last one's structure, and stops once it's predicted to gain under 8 meV more (16 in r²SCAN, after its first step), so distances may be a few hundredths of an Å off its own minimum, or still the last one's. One k-point can split bonds that should be equal, by as much as 6% for a soft centre in a narrow gap, and so a splitting of that size doesn't show a real distortion. A guest's move off its site may be false too. Orbitals are Kohn–Sham ones at the supercell's one k-point, which misses the band edges, and count from that functional's own valence-band top with no correction for the cell's charge, so they aren't transition levels. The nearest atoms needn't all be bonded.", "host_band_edges_on_r²SCAN's_structure_with_the_mean_potentials_aligned": {"r²SCAN": {"valence_band_top_eV": 0.0, "conduction_band_bottom_eV": 4.9}, "HSE06": {"valence_band_top_eV": -0.73, "conduction_band_bottom_eV": 5.36}}, "host_static_permittivity_in_r²SCAN_principal_values": [19.2, 22.0, 23.7], "r²SCAN": {"moments_and_shares": "within VASP's atomic spheres", "nearest_atoms_of_the_replaced_atom_Å": {"Hf": [2.11, 2.13, 2.23, 2.26], "O": [2.53, 2.54, 2.54]}, "by_charge": {"+1": {"no_atom_moved_in_this_functional": true, "nearest_atoms_Å": {"Hf": [2.11, 2.14, 2.28, 2.53], "O": [2.42, 2.43, 2.47, 2.52, 2.63]}, "guest_off_its_site_Å": 0.14, "largest_move_of_a_host_atom_Å": 0.14, "the_cell's_moment_μB": 0, "highest_filled_orbital": {"eV": -0.14, "percent_on_the_guest": 0}, "lowest_empty_orbital": {"eV": 4.67, "percent_on_the_guest": 0}}, "-1": {"nearest_atoms_Å": {"Hf": [1.91, 1.93, 2.06], "O": [2.21, 2.22, 2.29, 2.32]}, "guest_off_its_site_Å": 1.4, "largest_move_of_a_host_atom_Å": 0.33, "the_cell's_moment_μB": 0, "highest_filled_orbital": {"eV": 2.97, "percent_on_the_guest": 3}, "lowest_empty_orbital": {"eV": 4.81, "percent_on_the_guest": 0}}, "-3": {"is_settled": false, "nearest_atoms_Å": {"Hf": [1.95, 1.97, 2.03], "O": [2.2, 2.21, 2.33, 2.33]}, "guest_off_its_site_Å": 1.46, "largest_move_of_a_host_atom_Å": 0.59, "the_cell's_moment_μB": 0, "highest_filled_orbital": {"eV": 3.75, "percent_on_the_guest": 0}, "lowest_empty_orbital": {"eV": 4.77, "percent_on_the_guest": 0}}, "-4": {"is_settled": false, "nearest_atoms_Å": {"Hf": [1.93, 1.96, 1.99], "O": [2.22, 2.24, 2.31, 2.34]}, "guest_off_its_site_Å": 1.46, "largest_move_of_a_host_atom_Å": 0.6, "the_cell's_moment_μB": 1, "moment_on_the_guest_μB": 0.0, "highest_filled_orbital": {"eV": 4.2, "percent_on_the_guest": 0}, "lowest_empty_orbital": {"eV": 4.88, "percent_on_the_guest": 0}}, "-5": {"is_settled": false, "nearest_atoms_Å": {"Hf": [1.95, 1.95, 1.99], "O": [2.22, 2.27, 2.31, 2.31]}, "guest_off_its_site_Å": 1.47, "largest_move_of_a_host_atom_Å": 0.56, "the_cell's_moment_μB": 0, "highest_filled_orbital": {"eV": 4.21, "percent_on_the_guest": 0}, "lowest_empty_orbital": {"eV": 4.96, "percent_on_the_guest": 0}}}}, "HSE06": {"moments_and_shares": "Hirshfeld's and Voronoi's, in our DFT code", "nearest_atoms_of_the_replaced_atom_Å": {"Hf": [2.11, 2.13, 2.23, 2.25], "O": [2.52, 2.54, 2.54]}, "by_charge": {"+1": {"no_atom_moved_in_this_functional": true, "nearest_atoms_Å": {"Hf": [2.11, 2.15, 2.28, 2.52], "O": [2.42, 2.42, 2.47, 2.52, 2.63]}, "guest_off_its_site_Å": 0.14, "largest_move_of_a_host_atom_Å": 0.14, "the_cell's_moment_μB": 0, "highest_filled_orbital": {"eV": -0.12, "percent_on_the_guest": 3}, "lowest_empty_orbital": {"eV": 5.82, "percent_on_the_guest": 11}}, "-1": {"nearest_atoms_Å": {"Hf": [1.94, 1.94, 2.07], "O": [2.19, 2.2, 2.28, 2.33]}, "largest_move_of_a_host_atom_Å": 0.34, "the_cell's_moment_μB": 0, "highest_filled_orbital": {"eV": 3.51, "percent_on_the_guest": 15}, "lowest_empty_orbital": {"eV": 5.99, "percent_on_the_guest": 3}}, "-3": {"is_settled": false, "nearest_atoms_Å": {"Hf": [1.97, 1.98, 2.04], "O": [2.18, 2.19, 2.33, 2.34]}, "guest_off_its_site_Å": 1.51, "largest_move_of_a_host_atom_Å": 0.62, "the_cell's_moment_μB": 0, "highest_filled_orbital": {"eV": 4.31, "percent_on_the_guest": 3}, "lowest_empty_orbital": {"eV": 5.91, "percent_on_the_guest": 3}}, "-4": {"is_settled": false, "nearest_atoms_Å": {"Hf": [1.94, 1.97, 2.0], "O": [2.2, 2.23, 2.31, 2.35]}, "guest_off_its_site_Å": 1.51, "largest_move_of_a_host_atom_Å": 0.62, "the_cell's_moment_μB": 1, "moment_on_the_guest_μB": 0.01, "highest_filled_orbital": {"eV": 4.84, "percent_on_the_guest": 3}, "lowest_empty_orbital": {"eV": 6.02, "percent_on_the_guest": 2}}}}, "DD-RSH-CAM": {"moments_and_shares": "Hirshfeld's and Voronoi's, in our DFT code", "nearest_atoms_of_the_replaced_atom_Å": {"Hf": [2.11, 2.13, 2.23, 2.27], "O": [2.52, 2.54, 2.54]}, "by_charge": {"+1": {"nearest_atoms_Å": {"Hf": [2.11, 2.14, 2.3, 2.55], "O": [2.42, 2.43, 2.46, 2.49]}, "guest_off_its_site_Å": 0.16, "largest_move_of_a_host_atom_Å": 0.14, "the_cell's_moment_μB": 0, "highest_filled_orbital": {"eV": -0.09, "percent_on_the_guest": 11}, "lowest_empty_orbital": {"eV": 6.86, "percent_on_the_guest": 12}}, "-1": {"nearest_atoms_Å": {"Hf": [1.95, 1.95, 2.08], "O": [2.2, 2.21, 2.28, 2.33]}, "largest_move_of_a_host_atom_Å": 0.34, "the_cell's_moment_μB": 0, "highest_filled_orbital": {"eV": 3.89, "percent_on_the_guest": 15}, "lowest_empty_orbital": {"eV": 7.0, "percent_on_the_guest": 3}}, "-3": {"is_settled": false, "nearest_atoms_Å": {"Hf": [1.98, 1.99, 2.05], "O": [2.2, 2.2, 2.33, 2.34]}, "guest_off_its_site_Å": 1.5, "largest_move_of_a_host_atom_Å": 0.61, "the_cell's_moment_μB": 0, "highest_filled_orbital": {"eV": 4.72, "percent_on_the_guest": 3}, "lowest_empty_orbital": {"eV": 6.92, "percent_on_the_guest": 3}}, "-4": {"is_settled": false, "nearest_atoms_Å": {"Hf": [1.94, 1.98, 2.01], "O": [2.21, 2.24, 2.31, 2.35]}, "guest_off_its_site_Å": 1.49, "largest_move_of_a_host_atom_Å": 0.61, "the_cell's_moment_μB": 1, "moment_on_the_guest_μB": 0.01, "highest_filled_orbital": {"eV": 5.23, "percent_on_the_guest": 3}, "lowest_empty_orbital": {"eV": 7.03, "percent_on_the_guest": 2}}, "-5": {"is_settled": false, "nearest_atoms_Å": {"Hf": [1.95, 1.95, 1.99], "O": [2.23, 2.28, 2.29, 2.31]}, "guest_off_its_site_Å": 1.46, "largest_move_of_a_host_atom_Å": 0.57, "the_cell's_moment_μB": 0, "highest_filled_orbital": {"eV": 5.2, "percent_on_the_guest": 3}, "lowest_empty_orbital": {"eV": 7.13, "percent_on_the_guest": 1}}}}}, "structure": {"host": {"relaxed_in": "r²SCAN", "relaxed_by": "our DFT code", "cell": {"a": 5.246, "b": 5.03, "c": 5.059}, "sites": [["Hf", "4a", 0.0325, 0.2329, 0], ["O", "4a", 0.1329, 0.4299, 0.3604], ["O", "4a", 0.2322, 0.9611, 0.75]], "starting_structure": "a calculated one from the Materials Project"}, "defect_in_r²SCAN": {"supercell_vectors_Å": [[10.492, 0.0, 0.0], [5.246, -10.06, 0.0], [5.246, 0.0, -10.118]], "the_16_nearest_atoms_from_the_guest_by_charge_Å": {"+1": [["Hf", -0.98, 1.32, 1.32], ["Hf", -1.33, -1.11, -1.27], ["Hf", 1.38, 1.33, -1.24], ["O", 0.31, -0.1, -2.4], ["O", 0.8, 2.22, 0.57], ["O", 0.32, -0.08, 2.45], ["O", -2.5, 0.3, 0.03], ["Hf", 1.78, -1.16, 1.38], ["O", 2.63, 0.22, 0.03], ["O", -1.78, -2.04, 0.56], ["O", 0.8, -2.69, 0.53], ["O", -0.4, 2.28, -1.94], ["O", -0.4, -2.76, -1.97], ["O", -2.33, 0.29, -2.51], ["O", -2.31, 0.29, 2.57], ["O", -1.81, 2.99, 0.58]], "-1": [["Hf", -0.31, 0.28, 1.86], ["Hf", 1.83, 0.34, -0.51], ["Hf", -0.61, -1.9, -0.53], ["O", -1.98, -0.7, 0.7], ["O", 0.29, 1.55, -1.56], ["O", 0.92, -1.02, -1.83], ["O", 1.42, 1.33, 1.26], ["O", -1.69, -0.58, -1.86], ["O", -1.22, 2.03, 1.16], ["Hf", -0.67, 3.05, -0.61], ["Hf", -0.32, 0.38, -3.16], ["Hf", -3.28, 0.36, -0.59], ["O", -2.41, 2.04, -1.33], ["O", 0.9, -1.01, 3.16], ["O", 3.33, -0.62, 0.66], ["O", -1.19, -2.99, 1.27]], "-3, not settled": [["Hf", 1.88, 0.21, -0.46], ["Hf", -0.31, 0.28, 1.93], ["Hf", -0.54, -1.9, -0.44], ["O", -1.95, -0.72, 0.74], ["O", 0.36, 1.54, -1.55], ["O", 1.42, 1.31, 1.3], ["O", 0.91, -1.04, -1.87], ["O", -1.66, -0.62, -1.8], ["O", -1.22, 2.02, 1.25], ["Hf", -0.63, 2.97, -0.53], ["Hf", -0.31, 0.33, -3.12], ["O", -2.39, 1.96, -1.24], ["Hf", -3.29, 0.29, -0.54], ["O", 0.89, -1.03, 3.19], ["O", -1.16, -3.01, 1.33], ["Hf", 2.27, -1.99, 1.88]], "-4, not settled": [["Hf", -0.25, 0.22, 1.9], ["Hf", 1.9, 0.2, -0.43], ["Hf", -0.54, -1.88, -0.38], ["O", 0.37, 1.55, -1.54], ["O", -1.99, -0.69, 0.77], ["O", 0.92, -1.04, -1.85], ["O", 1.38, 1.44, 1.22], ["O", -1.67, -0.59, -1.77], ["O", -1.23, 2.02, 1.27], ["Hf", -0.61, 2.96, -0.48], ["Hf", -0.3, 0.33, -3.09], ["O", -2.39, 1.96, -1.21], ["Hf", -3.29, 0.29, -0.52], ["Hf", 2.25, -1.92, 1.88], ["O", 0.89, -1.05, 3.26], ["O", -1.22, -3.06, 1.35]], "-5, not settled": [["Hf", -0.2, 0.21, 1.93], ["Hf", 1.9, 0.21, -0.4], ["Hf", -0.5, -1.89, -0.34], ["O", -1.96, -0.71, 0.78], ["O", 0.4, 1.56, -1.6], ["O", 1.25, 1.65, 1.01], ["O", 0.93, -1.03, -1.84], ["O", -1.66, -0.61, -1.77], ["O", -1.27, 2.01, 1.31], ["Hf", -0.55, 2.88, -0.41], ["Hf", -0.3, 0.3, -3.09], ["O", -2.35, 1.93, -1.19], ["Hf", -3.26, 0.26, -0.5], ["Hf", 2.16, -1.85, 1.88], ["O", -1.27, -3.11, 1.35], ["O", 3.53, -0.43, 0.75]]}}}, "notes": {"on all the methods": ["Charges from +1 to −5 were calculated, in a supercell of 96 atoms whose images lie 10.5 Å apart. There, at one mean-value k-point, away from Γ, VASP relaxed 148 defect structures with PBEsol, and then, with r²SCAN, the best at each charge that the defect held. A relaxation stops, often at its first step in the second functional, once it is predicted to gain under 4 meV more in the first or 8 meV in the second (16 after its first step), and that gain is counted. One that runs out of steps may have up to 50 meV left. The size correction (after Kumagai and Oba) uses a static permittivity of 19 to 24 by axis. Of the structures in PBEsol, 60 began from random distortions on the reported site, at charges of +1, 0, −1, −2, −3, −4 and −5. Where PBEsol left other forms near the best there, the lowest few were relaxed in r²SCAN too. Last, nine in PBEsol began from the best structure of a nearby charge. That stage found no clearly lower state that is counted. Since the first supercell's size can decide between close structures, three more of them, at charges of −3 and −5, were relaxed in r²SCAN in a larger one too. No clearly lower state came of that. Each of two sites of O had its own search through the charges. The numbers here are for the site O2, on which the defect costs least in r²SCAN, to within 0.05 eV, at a charge of −1.", "The levels on the other site are only for information, and are from r²SCAN's energies in the first supercell, counted from HSE06's valence-band top. On O1 it costs 0.14 eV less in mid-gap, and has (+1/−1) at 5.07 eV; (−1/−2) at 5.25 eV; (−2/−3) at 5.39 eV.", "Only the nearest neighbours are listed, so longer bonds may be left out.", "An element's sites are numbered in the order in which the structure lists them.", "Every value leaves out spin–orbit coupling, which in r²SCAN narrows the host's gap by 0.05 eV (1%).", "The host was relaxed with its symmetry kept. On a coarser k-mesh that both codes took, VASP's gap with the supercell's PAW files differs from our DFT code's in HSE06 by −0.092 eV (−1.5%), and in DD-RSH-CAM by −0.169 eV (−2.4%). The conduction-band bottom is set by our DFT code's gap, so depths below it from VASP's cells would change by as much against VASP's own.", "DD-RSH-CAM's share of exact exchange comes from the electronic permittivity in r²SCAN, and wasn't made self-consistent. Fitted to the screening in the random-phase approximation on r²SCAN's bands, its inverse range is 1.53 Å⁻¹.", "The search can still miss a lower structure. In 91 settled defects of a random sample, twelve further random starting structures at each charge that they held lowered the least energy at some Fermi level by over 0.1 eV in 11, in r²SCAN's first supercell. The median of those falls was 0.4 eV (17% of the gap), and the largest 1.9 eV. Counting unstable charges too, 27 of 424 states fell by over 0.1 eV. This record's values include no such further random structures.", "To scale any error here, 0.1 eV is 1.6% of this crystal's gap in HSE06. The tests and other runs of ours that the methods' notes cite mostly used earlier builds of the programs."], "on r²SCAN": ["Aligned by the mean electrostatic potential, HSE06's valence-band top lies 0.73 eV below r²SCAN's, and its conduction-band bottom 0.46 eV above r²SCAN's, whose gap is 4.90 eV with the supercell's settings. Unless it is said below, a deep level stays put while those edges move, so its depth changes by that edge's shift.", "With r²SCAN, VASP also relaxed the states that are stable or nearly so in a larger supercell, of 192 atoms whose images lie 14.3 Å apart, and corrected them likewise. That changed their energies by +0.01 eV at +1, +0.01 eV at 0, +0.01 eV at −1, +0.03 eV at −2, +0.03 eV at −3, +0.04 eV at −4 and +0.11 eV at −5. The results include those changes, while the structures and the relaxation that follows a capture are the first cell's. Any other charge takes the change of the nearest one that was repeated. Counting from the valence-band top, the first cell alone gave (+1/−1) at 4.90 eV; (−1/−3) at 5.52 eV; (−3/−4) at 5.74 eV; (−4/−5) at 5.95 eV. Not all of that is settled.", "The level (+1/−1) takes more than one electron at once, but there the charge 0 lies 0.10 eV higher, so near that a negative U isn't shown.", "At a charge of +1, it has 4 Hf at 2.11 to 2.53 Å and 4 O at 2.42 to 2.52 Å, where O had 4 Hf at 2.12 to 2.24 Å and 4 O at 2.52 to 2.65 Å. At a charge of −1, it has 3 Hf at 1.91 to 2.06 Å and 4 O at 2.21 to 2.32 Å, where O had 4 Hf at 2.12 to 2.24 Å and 3 O at 2.53 Å (of which 1 Hf is now 3.59 Å away and 1 O is now 3.44 Å away), and lies 1.4 Å off the site. At a charge of −3, it has 3 Hf at 1.95 to 2.03 Å and 4 O at 2.20 to 2.33 Å, where O had 4 Hf at 2.12 to 2.24 Å and 3 O at 2.53 Å (of which 1 Hf is now 3.56 Å away and 1 O is now 3.47 Å away), and lies 1.5 Å off the site. At a charge of −4, with one unpaired electron and 59% of the atoms' spin on two Hf, it has 3 Hf at 1.93 to 1.99 Å and 4 O at 2.22 to 2.34 Å, where O had 4 Hf at 2.12 to 2.24 Å and 3 O at 2.53 Å (of which 1 Hf is now 3.51 Å away and 1 O is now 3.54 Å away), and lies 1.5 Å off the site. At a charge of −5, it has 3 Hf at 1.95 to 1.99 Å and 4 O at 2.22 to 2.31 Å, where O had 4 Hf at 2.12 to 2.24 Å and 3 O at 2.53 Å (of which 1 Hf is now 3.41 Å away and 1 O is now 3.67 Å away), and lies 1.5 Å off the site.", "At a charge of −1 the defect can capture a hole from the valence-band top, which frees 4.80 eV. Of that relaxation, 0.31 eV is the correction for the cell's size, mostly for the ions' polarisation beyond it. The motion and its forces are only those within the cell. An atom moves by 1.5 Å or more, even to the nearest copy of the final structure. Any error in HSE06's gap passes into these energies. This capture is at the level (0/−1), 4.80 eV above the valence-band top and 1.28 eV below the conduction-band bottom. That isn't among the levels above, since the state at a charge of 0 misses being stable by 0.10 eV where it comes nearest. In that state, with one unpaired electron and 69% of the atoms' spin on three Hf, it has 4 Hf at 2.11 to 2.26 Å and 4 O at 2.40 to 2.59 Å, where O had 4 Hf at 2.12 to 2.24 Å and 4 O at 2.52 to 2.65 Å. One pair of parabolas doesn't describe so long a move, so the phonons' energy, the Huang–Rhys factor and the barrier can't be trusted. The hole is taken from its band's edge, though by this method it first traps itself in this crystal, by 0.57 eV, which would lower the zero-phonon line by as much. In our tests of an earlier version of this method in GaN, emission peaks were 0.15 to 0.9 eV too low, or 4 to 26% of its gap.", "At a charge of −5 the correction for the cell's size is 2.0 eV. It takes the charge as a point, and hasn't been tested here at so high a charge, so what rests on that state is less sure than usual.", "A charge more negative than −1 would be unusual for this defect, and isn't counted. Its last electrons may be trapped on the host's atoms beside it. Whether a charge more negative than −1 is stable isn't known, since that turns on an energy that this method can't give.", "These numbers aren't settled, and are only for information. With the Fermi level at the valence-band top, the formation energy came out at 11.90 eV at a charge of −2, 17.41 eV at −3, 23.16 eV at −4 and 29.18 eV at −5. Counted from the valence-band top, the runs put the level (−1/−3) at 5.53 eV, the level (−3/−4) at 5.75 eV and the level (−4/−5) at 6.02 eV.", "H₂ and O₂ are taken as no richer than at 1000 K and 1 bar, and all else is at 0 K. With the Fermi level less than 3.45 eV above the valence-band top its energy is below zero, so it would form until it had pushed the Fermi level back.", "HSE06 often makes so wide a gap too narrow, by a few tenths of an eV or, in the widest, by over 2 eV, so levels may lie further from one edge or both than is given, and one just inside the true gap may be missed. The edges' error also passes into the formation energies of charged states, and of those with a shallow or localised carrier.", "The chemical potentials rest on energies at 0 K in r²SCAN, by our DFT code, of the elements, the host and any competing phases, each relaxed within its symmetry and searched for lower magnetic states in small cells. Those phases were picked from lists of known and predicted crystals by earlier calculations and learned potentials' estimates, so one may have been missed. Unmeasured cells that seem to be only the host with a little of the guest weren't counted.", "The potentials depend on a compound of which our lists have no measured structure. If it isn't really so stable, the defect would usually cost less.", "Between the charges +1 and −1 this H's Bader charge changes by only 0.12 e, so the carriers that make that difference probably lie mostly on the host's atoms.", "Between the charges −1 and −3 this H's Bader charge changes by only 0.06 e, so the carriers that make that difference probably lie mostly on the host's atoms.", "Between the charges −3 and −4 this H's Bader charge changes by only 0.07 e, so the carriers that make that difference probably lie mostly on the host's atoms.", "Between the charges −4 and −5 this H's Bader charge changes by only 0.01 e, so the carriers that make that difference probably lie mostly on the host's atoms."], "on HSE06": ["Our DFT code then relaxed the perfect cell and eight of the defect's structures in HSE06, on the same lattice. The perfect cell's atoms moved by up to 0.01 Å, which gained 0.01 eV, and the defect's structures were given the same moves beforehand. The valence-band top and the gap of 6.09 eV are HSE06's by our DFT code for the crystal's own cell, whose atoms were relaxed likewise, but on a k-mesh and with its symmetry kept. That widened the gap by 0.01 eV.", "The study in r²SCAN has these doubts. A charge more negative than −1 would be unusual for this defect, and isn't counted. Its last electrons may be trapped on the host's atoms beside it. Whether a charge more negative than −1 is stable isn't known, since that turns on an energy that this method can't give. The hybrid started only from its structures, so a level beside a charge of −3 isn't settled here either.", "At each structure's end our DFT code searched for a lower electronic state, with the net spin free. The atoms were held in that search, so it can miss a state that is lower only once they have moved. For the states that count it found none more than 0.03 eV lower.", "With r²SCAN, VASP also relaxed the states that are stable or nearly so in a larger supercell, of 192 atoms whose images lie 14.3 Å apart, and corrected them likewise. That changed their energies by +0.01 eV at +1, +0.01 eV at 0, +0.01 eV at −1, +0.03 eV at −2, +0.03 eV at −3, +0.04 eV at −4 and +0.11 eV at −5. HSE06 wasn't run in that cell, and its energies at those charges are given the same changes. Any other charge takes the change of the nearest one that was repeated.", "As the Fermi level rises through the gap, the defect's charge seems to go from +1 to −1, then −3, then −4. (+1/−1) lies 4.96 eV above the valence-band top and 1.13 eV below the conduction-band bottom. It takes more than one electron at once (negative U), and there the charge 0 lies 0.15 eV higher. (−1/−3) isn't settled, and came out 5.64 eV above the valence-band top and 0.45 eV below the conduction-band bottom. It takes more than one electron at once, but there the charge −2 lies 0.09 eV higher, so near that a negative U isn't shown. (−3/−4) isn't settled, and came out 5.93 eV above the valence-band top and 0.16 eV below the conduction-band bottom.", "Counting from the valence-band top, the study from r²SCAN's energies, in HSE06's gap of 6.08 eV on r²SCAN's structure, has (+1/−1) at 4.90 eV; (−1/−3) at 5.53 eV; (−3/−4) at 5.75 eV; (−4/−5) at 6.02 eV. Not all of that study's levels are settled.", "At a charge of +1, it has 4 Hf at 2.11 to 2.52 Å and 4 O at 2.42 to 2.52 Å, where O had 4 Hf at 2.12 to 2.24 Å and 4 O at 2.52 to 2.65 Å. At a charge of −1, it has 3 Hf at 1.94 to 2.07 Å and 4 O at 2.19 to 2.33 Å, where O had 4 Hf at 2.12 to 2.24 Å and 3 O at 2.53 Å (of which 1 Hf is now 3.63 Å away and 1 O is now 3.48 Å away), and lies 1.4 Å off the site. At a charge of −3, it has 3 Hf at 1.97 to 2.04 Å and 4 O at 2.18 to 2.34 Å, where O had 4 Hf at 2.12 to 2.24 Å and 3 O at 2.53 Å (of which 1 Hf is now 3.60 Å away and 1 O is now 3.51 Å away), and lies 1.5 Å off the site. At a charge of −4, with one unpaired electron and 52% of the atoms' spin on two Hf, it has 3 Hf at 1.94 to 2.00 Å and 4 O at 2.20 to 2.35 Å, where O had 4 Hf at 2.12 to 2.24 Å and 3 O at 2.53 Å (of which 1 Hf is now 3.54 Å away and 1 O is now 3.58 Å away), and lies 1.5 Å off the site.", "The defect's own relaxation in HSE06 gained 0.00 eV at +1, 0.01 eV at 0, 0.02 eV at −1, 0.02 eV at −2, 0.02 eV at −3, 0.02 eV at −4 and 0.03 eV at −5.", "The following capture's numbers are only for information, and aren't settled, since one of its two states isn't counted as stable. At a charge of −1 the defect can capture a hole from the valence-band top, which frees 4.81 eV. Of that relaxation, 0.32 eV is the correction for the cell's size, mostly for the ions' polarisation beyond it. The motion and its forces are only those within the cell. An atom moves by 1.5 Å or more, even to the nearest copy of the final structure. By the forces that set off that motion, the phonons' mean energy is 49 meV, and so the Huang–Rhys factor is 29. That makes the band 0.62 eV wide at half its height in the cold, and 0.72 eV at 300 K. The two states' parabolas cross 2.0 eV up, which is the classical barrier to capture without light. Any error in HSE06's gap passes into these energies. This capture is at the level (0/−1), 4.81 eV above the valence-band top and 1.28 eV below the conduction-band bottom. That isn't among the levels above, since the state at a charge of 0 misses being stable by 0.15 eV where it comes nearest. In that state, with one unpaired electron and 61% of the atoms' spin on three Hf, it has 4 Hf at 2.12 to 2.29 Å and 4 O at 2.41 to 2.59 Å, where O had 4 Hf at 2.12 to 2.24 Å and 4 O at 2.52 to 2.65 Å.", "That near the conduction-band bottom, and at so high a charge, (−3/−4) may not lie in the gap at all, given the error of the correction for the cell's size.", "HSE06 often makes so wide a gap too narrow, by a few tenths of an eV or, in the widest, by over 2 eV, so levels may lie further from one edge or both than is given, and one just inside the true gap may be missed."], "on DD-RSH-CAM": ["Our DFT code then relaxed the perfect cell and eight of the defect's structures in DD-RSH-CAM, on the same lattice. The perfect cell's atoms moved by up to 0.01 Å, which gained 0.03 eV, and the defect's structures were given the same moves beforehand. The valence-band top and the gap of 7.12 eV are DD-RSH-CAM's by our DFT code for the crystal's own cell, whose atoms were relaxed likewise, but on a k-mesh and with its symmetry kept. That widened the gap by 0.03 eV. DD-RSH-CAM's share of exact exchange falls from 100% at short range to 21% at long range, which is the inverse of the crystal's electronic permittivity, and is half way between at 0.3 Å. Where a band edge is made of d levels whose shell isn't full, DD-RSH-CAM's gap can be far too wide: by 1 to 3 eV in the monoxides from MnO to NiO (Liu et al., 2020, J. Phys.: Condens. Matter 32, 015502). In our tests it is 0.7 eV too wide in TiO₂, whose shell is empty, and in LiCoO₂, whose cobalt has no moment, it is 6.5 eV where HSE06 gives 4.2.", "The study in r²SCAN has these doubts. A charge more negative than −1 would be unusual for this defect, and isn't counted. Its last electrons may be trapped on the host's atoms beside it. Whether a charge more negative than −1 is stable isn't known, since that turns on an energy that this method can't give. The hybrid started only from its structures, so a level beside a charge of −3 isn't settled here either.", "At each structure's end our DFT code searched for a lower electronic state, with the net spin free. The atoms were held in that search, so it can miss a state that is lower only once they have moved. For the states that count it found none more than 0.03 eV lower.", "With r²SCAN, VASP also relaxed the states that are stable or nearly so in a larger supercell, of 192 atoms whose images lie 14.3 Å apart, and corrected them likewise. That changed their energies by +0.01 eV at +1, +0.01 eV at 0, +0.01 eV at −1, +0.03 eV at −2, +0.03 eV at −3, +0.04 eV at −4 and +0.11 eV at −5. DD-RSH-CAM wasn't run in that cell, and its energies at those charges are given the same changes. Any other charge takes the change of the nearest one that was repeated.", "As the Fermi level rises through the gap, the defect's charge seems to go from +1 to −1, then −3, then −4, then −5. (+1/−1) lies 5.66 eV above the valence-band top and 1.47 eV below the conduction-band bottom. It takes more than one electron at once (negative U), and there the charge 0 lies 0.17 eV higher. (−1/−3) isn't settled, and came out 6.33 eV above the valence-band top and 0.79 eV below the conduction-band bottom. It takes more than one electron at once (negative U), and there the charge −2 lies 0.10 eV higher. (−3/−4) isn't settled, and came out 6.65 eV above the valence-band top and 0.47 eV below the conduction-band bottom. (−4/−5) isn't settled, and came out 6.84 eV above the valence-band top and 0.28 eV below the conduction-band bottom.", "Counting from the valence-band top, the study from r²SCAN's energies, in HSE06's gap of 6.1 eV, has (+1/−1) at 4.90 eV; (−1/−3) at 5.53 eV; (−3/−4) at 5.75 eV; (−4/−5) at 6.02 eV. That puts (+1/−1) 1.19 eV, (−1/−3) 0.55 eV, (−3/−4) 0.33 eV and (−4/−5) 0.06 eV below HSE06's conduction-band bottom. Not all of that study's levels are settled.", "At a charge of +1, it has 4 Hf at 2.11 to 2.55 Å and 4 O at 2.42 to 2.49 Å, where O had 4 Hf at 2.12 to 2.25 Å and 4 O at 2.52 to 2.65 Å. At a charge of −1, it has 3 Hf at 1.95 to 2.08 Å and 4 O at 2.20 to 2.33 Å, where O had 4 Hf at 2.12 to 2.25 Å and 3 O at 2.53 Å (of which 1 Hf is now 3.65 Å away and 1 O is now 3.49 Å away), and lies 1.4 Å off the site. At a charge of −3, it has 3 Hf at 1.98 to 2.05 Å and 4 O at 2.20 to 2.34 Å, where O had 4 Hf at 2.12 to 2.25 Å and 3 O at 2.53 Å (of which 1 Hf is now 3.61 Å away and 1 O is now 3.51 Å away), and lies 1.5 Å off the site. At a charge of −4, with one unpaired electron and 53% of the atoms' spin on two Hf, it has 3 Hf at 1.94 to 2.01 Å and 4 O at 2.21 to 2.35 Å, where O had 4 Hf at 2.12 to 2.25 Å and 3 O at 2.53 Å (of which 1 Hf is now 3.55 Å away and 1 O is now 3.58 Å away), and lies 1.5 Å off the site. At a charge of −5, it has 3 Hf at 1.95 to 1.99 Å and 4 O at 2.23 to 2.31 Å, where O had 4 Hf at 2.12 to 2.25 Å and 3 O at 2.53 Å (of which 1 Hf is now 3.40 Å away and 1 O is now 3.69 Å away), and lies 1.5 Å off the site.", "The defect's own relaxation in DD-RSH-CAM gained 0.00 eV at +1, 0.01 eV at 0, 0.03 eV at −1, 0.02 eV at −2, 0.02 eV at −3, 0.02 eV at −4 and 0.04 eV at −5.", "The following capture's numbers are only for information, and aren't settled, since one of its two states isn't counted as stable. At a charge of −1 the defect can capture a hole from the valence-band top, which frees 5.49 eV. Of that relaxation, 0.33 eV is the correction for the cell's size, mostly for the ions' polarisation beyond it. The motion and its forces are only those within the cell. An atom moves by 1.5 Å or more, even to the nearest copy of the final structure. By the forces that set off that motion, the phonons' mean energy is 51 meV, and so the Huang–Rhys factor is 29. That makes the band 0.64 eV wide at half its height in the cold, and 0.74 eV at 300 K. The two states' parabolas cross 2.8 eV up, which is the classical barrier to capture without light. Any error in DD-RSH-CAM's gap passes into these energies. This capture is at the level (0/−1), 5.49 eV above the valence-band top and 1.64 eV below the conduction-band bottom. That isn't among the levels above, since the state at a charge of 0 misses being stable by 0.17 eV where it comes nearest. In that state, with one unpaired electron and 61% of the atoms' spin on three Hf, it has 4 Hf at 2.12 to 2.30 Å and 4 O at 2.41 to 2.60 Å, where O had 4 Hf at 2.12 to 2.25 Å and 4 O at 2.52 to 2.65 Å.", "That near the conduction-band bottom, and at so high a charge, (−4/−5) may not lie in the gap at all, given the error of the correction for the cell's size. At a charge of −5 the correction for the cell's size is 1.8 eV. It takes the charge as a point, and hasn't been tested here at so high a charge, so what rests on that state is less sure than usual."]}, "run_times": ["HSE06 single point, with a search for lower states, in our DFT code, 2 runs (96 atoms): 19 to 22 s each on one H200.", "HSE06 relaxation, with a search for lower states, in our DFT code, 7 runs (96 atoms): 15 to 60 s each on one H200.", "HSE06 band edges of the host in our DFT code (12 atoms): 23 s on 16 vCPUs (AMD EPYC).", "HSE06 relaxation of the host's own cell in our DFT code (12 atoms): 108 s on 8 vCPUs (Intel Xeon).", "HSE06 band edges of the host in our DFT code (12 atoms): 85 s on 8 vCPUs (Intel Xeon).", "HSE06 relaxation, with a search for lower states, in our DFT code, 2 runs (96 atoms): 1,766 to 2,892 s each on 8 vCPUs (AMD EPYC, Intel Xeon).", "DD-RSH-CAM single point, with a search for lower states, in our DFT code, 2 runs (96 atoms): 31 to 39 s each on one H200.", "DD-RSH-CAM relaxation, with a search for lower states, in our DFT code, 7 runs (96 atoms): 25 to 88 s each on one H200.", "DD-RSH-CAM band edges of the host in our DFT code (12 atoms): 36 s on 16 vCPUs (AMD EPYC).", "DD-RSH-CAM relaxation of the host's own cell in our DFT code (12 atoms): 129 s on 8 vCPUs (AMD EPYC).", "DD-RSH-CAM band edges of the host in our DFT code (12 atoms): 186 s on 8 vCPUs (Intel Xeon).", "DD-RSH-CAM relaxation, with a search for lower states, in our DFT code, 2 runs (96 atoms): 3,179 to 9,610 s each on 8 vCPUs (Intel Xeon).", "HSE06 single point of a reference in our DFT code, 2 runs (2 atoms): 5 to 10 s each on 8 vCPUs (AMD EPYC).", "r²SCAN single point, with a search for lower states, in our DFT code, 6 runs (96 atoms): 71 to 533 s each on 8 vCPUs (AMD EPYC, Intel Xeon).", "r²SCAN single point of a reference in our DFT code, 2 runs (2 atoms): 4 to 9 s each on 8 vCPUs (AMD EPYC).", "G₀W₀ of the host in our DFT code (12 atoms): 14 s on 16 vCPUs (AMD EPYC).", "G₀W₀ of a doped supercell in our DFT code, 4 runs (96 atoms): 112 to 156 s each on 16 vCPUs (AMD EPYC)."]}